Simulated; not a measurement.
{"formula": "TaNb4Se2S2", "space_group": "C2/m", "property": "surface energy and work function", "of": {"face": "(2 0 -1)", "termination": "NbS, with Se at 0.62 Å beneath it as cut"}, "method": {"name": "r²SCAN on a slab", "program": "dft", "known_error": "In our r²SCAN tests, work functions were 0.2 eV too low on average and up to 0.7 (37 faces of 16 crystals), and five elements' mean surface energies within 21% of measurement; compounds' are untested."}, "notes": ["The surface stress is rough: in our test on one face of a metal, it went from 0.8 to 1.9 N/m with the mesh and the thickness.", "The cut breaks 8.5 Nb–Nb (3.12 Å) and 8.5 Nb–S (2.48 Å) bonds per nm², for the two new faces together.", "The slab is bare and stoichiometric. A learned potential (PET-OMat) chose its cut and starting positions, from which r²SCAN relaxed it. A reconstruction may have been missed, and no other thickness was tried.", "The values leave out spin–orbit coupling."], "structure": {"cell": {"a": 13.739, "b": 3.383, "c": 9.54, "beta": 133}, "sites": [["Ta", "2a", 0, 0, 0], ["Nb", "4i", 0.3052, 0, 0.6811], ["Nb", "4i", 0.3732, 0, 0.0757], ["Se", "4i", 0.0569, 0, 0.3505], ["S", "4i", 0.2635, 0, 0.2009]], "relaxed_in": "r²SCAN", "starting_structure": "a calculated one, made by putting other elements into a structure from the Materials Project or the Crystallography Open Database and relaxing it with the learned potential PET-OMat", "slab": {"atoms": 18, "thickness_A": 13.7, "surface_cell": {"a": 3.38, "b": 7.19, "gamma": 103.6}}}, "values": {"surface_energy_J_per_m2": 0.79, "work_function_eV": 3.65, "tensile_surface_stress_averaged_over_directions_N_per_m": -1.1, "outer_atoms_move_out_from_slab_middle_A": {"S": 0.0, "Nb": -0.29}}, "ground_state": {"method": "r²SCAN", "program": "dft", "energy_above_hull_meV_per_atom": 40, "magnetic_order": "none"}, "run_times": {"this_property": ["The learned potential PET-OMat, first guess at the structure, which DFT may not use (9 atoms): 11 s on 4 vCPUs (AMD EPYC).", "The learned potential PET-OMat, screening and relaxations of candidate slabs, 3 runs (at most 112 atoms): from 27 s (1 face) to 3.5 min (16 faces) on 16 vCPUs (AMD EPYC), summing to 5.0 min.", "r²SCAN relaxation in a fixed cell, 3 runs (cell with vacuum): from 27 s (18 atoms, 66 k-points, 8 steps) to 86 s (54 atoms, 24 k-points, 8 steps) on 16 vCPUs (AMD EPYC), summing to 2.5 min.", "r²SCAN single point, 6 runs: from 21 s (18 atoms, 128 k-points, cell with vacuum) to 68 s (18 atoms, 624 k-points) on 16 vCPUs, summing to 4.2 min.", "Together these used 3.1 vCPU-hours.", "These runs were for 3 cuts of its faces together."]}}